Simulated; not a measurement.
{"formula": "Cr2RuIr5", "space_group": "Amm2", "property": "Bader charges", "method": {"name": "r²SCAN, with Bader's analysis of the density", "program": "our DFT code", "known_error": "In our tests on over 100 crystals, our DFT code's and VASP's mean charges of an element differed by 0.01 e in the median, and by about 0.3 e at most, in perchlorates, where our DFT code's match a calculation with all the electrons."}, "notes": ["Sites are numbered by element in the order of the structure's list, and are given only where an element's atoms differ by 0.05 e or more.", "A Bader charge is not an oxidation state: in a salt it's usually smaller, and in an alloy it also counts how the atoms share the space.", "Our own script averages the atoms' charges, and gives any maximum of the density on a bond between two like atoms of a non-metal or metalloid to those atoms.", "Electrons between the atoms, as in an electride, count as an atom's unless the density has a maximum there.", "The values leave out spin–orbit coupling.", "The remaining notes are on the crystal's structure and ground state.", "r²SCAN puts the magnetic metals Cr, Fe and Co too low in energy beside many of their compounds, so one that has been made can seem unstable, most of all where that element is among its competing phases.", "The magnetic orders were compared without spin–orbit coupling, which is strong on Ru, and can change which is lowest.", "r²SCAN can give a metal moments that are too large, or that the real one lacks, and can choose the wrong order."], "structure": {"cell": {"a": 4.303, "b": 5.406, "c": 9.364}, "sites": [["Cr", "2a", 0, 0, 0], ["Cr", "2b", 0.5, 0, 0.3329], ["Ru", "2a", 0, 0, 0.4989], ["Ir", "2b", 0.5, 0, 0.8346], ["Ir", "4d", 0, 0.2482, 0.251], ["Ir", "4e", 0.5, 0.2486, 0.0821]], "relaxed_in": "r²SCAN", "starting_structure": "a calculated one from the Open Quantum Materials Database"}, "values": {"mean_charges_e": {"Cr": 1.07, "Ru": 0.06, "Ir": -0.44}, "charges_of_unlike_sites_e": {"Ir1": -0.37, "Ir2": -0.46, "Ir3": -0.46}, "mean_basin_volumes_Å3": {"Cr": 8.8, "Ru": 13.5, "Ir": 15.5}}, "ground_state": {"method": "r²SCAN", "program": "our DFT code", "energy_above_hull_meV_per_atom": 26, "magnetic_order": "ferrimagnetic"}, "run_times": {"this_property": ["Our DFT code, r²SCAN single point with Bader charges (8 atoms, 864 k-points, spin-polarised): 77 s on 16 vCPUs (AMD EPYC)."]}}